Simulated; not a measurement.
{"molecule": "IrCp(cod)", "what": "How (1,5-cyclooctadiene)(cyclopentadienyl)iridium ionises, takes up an electron and breaks into ions, in the gas", "formula": "C13H17Ir", "ligands": {"Cp": "cyclopentadienyl", "cod": "1,5-cyclooctadiene"}, "about": "Each species is calculated as one molecule in vacuum, in its lowest form found. Molecules are chosen to fill series, and some have never been made.", "series": ["The ions of Ir(cod)X, in the gas", "The ions of IrCpL (L neutral), in the gas", "Ions by the loss of X from Ir(cod)X, in the gas", "Ions by the loss of Cp from IrCpL (L neutral), in the gas", "Ions by the loss of cod from Ir(cod)X, in the gas", "Ions by the loss of L from IrCpL (L neutral), in the gas"], "method": {"program": "PySCF 2.15.1, with density fitting. Our own code converges most of its orbitals, by direct minimisation, moves the atoms, and does some of its sums in a faster order.", "structures": "Relaxed in ωB97X-D3(BJ) and def2-TZVP (def2-SVP on C and H past 12 atoms), with core potentials beyond Kr, and with diffuse s and p functions for an anion. Differences of its forces gave the harmonic vibrations. Hirshfeld's charges and spins rest on spherical, spin-restricted Hartree–Fock atoms in their ground configurations, with fractional fillings.", "search": "A neutral's shapes, conformers and spins were searched with the learned potential OrbMol-v2, and then with DFT. Each ion was relaxed in its likely spins, first in def2-SVP, from the neutral's structure, from forms that the potential proposed and, with up to 8 atoms, from stretched and bent ones. It's the lowest form that any start reached, even if its bonds changed. Other isomers weren't searched for, and may lie lower.", "energies": "Differences of single points on those structures, with all electrons and scalar relativity (X2C), in x2c-TZVPPall with diffuse s, p and d functions (on H, x2c-TZVPall with a diffuse s). Each electronic state is the lowest found in ωB97X-D3(BJ), and the other methods start from it. Open shells are unrestricted, and so is a singlet where that was found to lower it. The main method is ωB97M-V, whose VV10 term is added after convergence, and B2GP-PLYP is a double hybrid. Each species has the spin that is lowest in ωB97M-V, unless all three other functionals put another lower. PBE0, and r²SCAN more so, tend to spread a hole or an extra electron too widely, which makes such ions too stable. An anion counts only if it holds its electron, in ωB97M-V and at its own structure, since the energy of one that doesn't depends on the basis.", "shared_terms": "Every method's value includes the same spin–orbit shift, from two-component X2C with Boettger's screening, in a split-valence basis, with 30% exact and 70% non-collinear Slater exchange, whose spin part is scaled where a transition metal's spin would otherwise change. In tests that scaling itself lowered a state by up to 0.14 eV (2% of an ionisation energy), and which states had it isn't recorded. The shift can also miss much of a degenerate level's lowering, which matters most in small radicals of heavy metals. Adiabatic values and thresholds are for 0 K, with the same unscaled zero-point energies. Vertical ones have none. An affinity is positive where the anion lies below the neutral.", "neutrals_whose_search_was_refined_in_PBE0-D3(BJ)_in_dft": ["IrCp(cod)", "Ir(cod)", "Cp", "IrCp", "cod"]}, "checks_against_measurements": ["On 24 measured vertical ionisation energies of transition metals' compounds (d⁰ and d¹⁰ halides and oxides, metallocenes and two carbonyls), ωB97M-V is off by a mean of 0.22 eV (2.3%), which passes the limit of 5% that was set beforehand, as do its trends. It had no case like this one, so this counts as unchecked.", "On 23 measured adiabatic ionisation energies of transition metals' compounds (small oxides, carbonyls, Cp compounds and three monofluorides), ωB97M-V is off by a mean of 0.22 eV (2.9%), which passes the limit of 5% that was set beforehand, as do its trends. It had no case like this one, so this counts as unchecked.", "On 36 measured adiabatic electron affinities of transition metals' compounds (mostly oxides and carbonyls, with only two halides), ωB97M-V is off by a mean of 0.20 eV (9.8%), which passes the limit of 12% that was set beforehand, as do its trends. It had no case like this one, so this counts as unchecked.", "On 14 measured vertical detachment energies (two thirds of them of metal halides' closed-shell anions), ωB97M-V is off by a mean of 0.13 eV (2.7%), but that is too few to judge. It gave no value for 1 more. Its mean signed error is -2.0%, and its largest is 0.22 eV. Its differences between related molecules are 17% off, and 5 of the 5 that are clearly not zero have the right sign. The other methods' mean errors are PBE0-D3(BJ) 11.1% on 14, r²SCAN-D4 15.0% on 14, B2GP-PLYP-D3(BJ) 5.4% on 14, CCSD(T) 1.2% on 14.", "On 16 measured thresholds of dissociative ionisation (of halomethanes, three hydrides and three carbonyls), ωB97M-V is off by a mean of 0.25 eV (2.1%), which passes the limit of 3% that was set beforehand, as do its trends. It had no case like this one, so this counts as unchecked.", "Vertical affinities and the other thresholds have no check of their own."], "check_of_the_search": "120 of these molecules, of up to 25 atoms, were drawn at random and calculated again from other starts, with twice the search. Of 63 main-group ones, 59 kept their ionisation energies and adiabatic affinity within 0.05 eV (about 0.5% of an ionisation energy), and in 1 a value changed by over 0.2 eV or only one search found the ion. Of 57 with a transition metal, 54 kept their ionisation energies and adiabatic affinity within 0.05 eV (about 0.5% of an ionisation energy), and in none a value changed by over 0.2 eV or only one search found the ion.", "check_in_a_second_code": "Psi4 1.11 repeated ωB97M-V's single points for 56 small molecules drawn at random, from its own first guess and with no search for the electronic state. Of 99 adiabatic ionisation energies and affinities, 88 agree within 0.02 eV (about 0.2% of an ionisation energy, or 1% of an affinity), and 9 differ by over 0.1 eV. In 8 of those Psi4's total energies are the higher, as they would be if it stopped in a higher state. The median difference is 0.3 meV. ", "ionisation": {"vertical_ionisation_energy": {"eV": {"ωB97M-V": 7.21, "PBE0-D3(BJ)": 7.07, "r²SCAN-D4": 7.0, "B2GP-PLYP-D3(BJ)": 7.17}, "agreement": "They agree on its sign, and span 0.21 eV (3% of ωB97M-V's).", "of_which_eV": {"spin–orbit": -0.07}}, "adiabatic_ionisation_energy": {"eV": {"ωB97M-V": 6.68, "PBE0-D3(BJ)": 6.65, "r²SCAN-D4": 6.62, "B2GP-PLYP-D3(BJ)": 6.78}, "agreement": "They agree on its sign, and span 0.16 eV (2% of ωB97M-V's).", "of_which_eV": {"zero-point": 0.02, "spin–orbit": -0.04}}, "the_ion's_relaxation_from_the_neutral's_structure_in_ωB97M-V_eV": -0.57, "the_orbital_that_is_emptied_in_ωB97M-V": {"percent_on": {"C 2p": 70, "Ir 5d": 21, "H 1s": 5}, "rms_radius_Å": 2.2, "without_that_electron_it_is_a": "doublet"}}, "attachment": {"adiabatic_electron_affinity": {"eV": {"ωB97M-V": -0.75, "PBE0-D3(BJ)": -0.68, "r²SCAN-D4": -0.5, "B2GP-PLYP-D3(BJ)": -0.68}, "agreement": "They agree on its sign, and span 0.25 eV (33% of ωB97M-V's).", "of_which_eV": {"zero-point": 0.18, "spin–orbit": 0.01}}, "anion's_vertical_detachment_energy": {"eV": {"ωB97M-V": 0.37, "PBE0-D3(BJ)": 0.34, "r²SCAN-D4": 0.37, "B2GP-PLYP-D3(BJ)": 0.31}, "agreement": "They agree on its sign, and span 0.06 eV (16% of ωB97M-V's).", "of_which_eV": {"spin–orbit": 0.01}}, "the_extra_electron's_orbital_in_the_relaxed_anion_in_ωB97M-V": {"percent_on": {"C 2p": 43, "Ir 5d": 39, "Ir 6s": 7, "C 2s": 4, "beyond the free atoms' filled and partly filled shells": 6}, "rms_radius_Å": 2.2, "without_that_electron_it_is_a": "singlet"}, "notes": ["At the neutral's structure, IrCp(cod)⁻ isn't bound in these calculations, so no vertical affinity is given.", "In ωB97M-V the anion lies above the neutral and a free electron, so it's at best metastable."]}, "breaking": {"a_threshold_is": "The least energy that an electron has to bring, for two parts at rest in their lowest forms. An ion can appear later than that, since no barrier or rate of breaking is calculated, and attachment happens only at the molecule's resonances, which aren't calculated either. A negative threshold means that the step gives out energy. To break a bond into neutrals or an ion pair, an electron usually has to excite the molecule first, which can take several eV more than the energy given. Only the breaks that are listed were calculated, and another, such as one within a ligand or the loss of H2 or HX, may need less.", "breaks": [{"parts": [{"species": "Ir(cod)", "name": "(1,5-cyclooctadiene)iridium", "spins": {"Ir(cod)": "doublet", "Ir(cod)⁺": "singlet", "Ir(cod)⁻": "triplet"}, "in_ωB97M-V_eV": {"adiabatic ionisation energy": 5.85, "adiabatic electron affinity": 0.38}}, {"species": "Cp", "name": "cyclopentadienyl radical", "spins": {"Cp": "doublet", "Cp⁺": "triplet", "Cp⁻": "singlet"}, "in_ωB97M-V_eV": {"adiabatic ionisation energy": 8.32, "adiabatic electron affinity": 1.78}}], "thresholds": [{"bond dissociation energy at 0 K": "IrCp(cod) → Ir(cod) + Cp", "eV": {"ωB97M-V": 5.06, "PBE0-D3(BJ)": 4.93, "r²SCAN-D4": 4.77, "B2GP-PLYP-D3(BJ)": 5.22}, "agreement": "They agree on its sign, and span 0.45 eV (9% of ωB97M-V's).", "of_which_eV": {"zero-point": -0.25, "spin–orbit": 0.05}}, {"dissociative ionisation": "e⁻ + IrCp(cod) → Ir(cod)⁺ + Cp + 2 e⁻", "eV": {"ωB97M-V": 10.9, "PBE0-D3(BJ)": 10.72, "r²SCAN-D4": 10.58, "B2GP-PLYP-D3(BJ)": 11.0}, "agreement": "They agree on its sign, and span 0.42 eV (4% of ωB97M-V's).", "of_which_eV": {"zero-point": -0.18, "spin–orbit": 0.07}, "dissociation_energy_of_IrCp(cod)⁺_into_these_in_ωB97M-V_eV": 4.22}, {"dissociative ionisation": "e⁻ + IrCp(cod) → Ir(cod) + Cp⁺ + 2 e⁻", "eV": {"ωB97M-V": 13.38, "PBE0-D3(BJ)": 13.17, "r²SCAN-D4": 12.97, "B2GP-PLYP-D3(BJ)": 13.4}, "agreement": "They agree on its sign, and span 0.43 eV (3% of ωB97M-V's).", "of_which_eV": {"zero-point": -0.17, "spin–orbit": 0.05}, "dissociation_energy_of_IrCp(cod)⁺_into_these_in_ωB97M-V_eV": 6.69}, {"dissociative attachment": "e⁻ + IrCp(cod) → Ir(cod)⁻ + Cp", "eV": {"ωB97M-V": 4.68, "PBE0-D3(BJ)": 4.5, "r²SCAN-D4": 4.21, "B2GP-PLYP-D3(BJ)": 4.79}, "agreement": "They agree on its sign, and span 0.58 eV (12% of ωB97M-V's).", "of_which_eV": {"zero-point": -0.3, "spin–orbit": 0.03}, "dissociation_energy_of_IrCp(cod)⁻_into_these_in_ωB97M-V_eV": 3.93}, {"dissociative attachment": "e⁻ + IrCp(cod) → Ir(cod) + Cp⁻", "eV": {"ωB97M-V": 3.28, "PBE0-D3(BJ)": 3.19, "r²SCAN-D4": 3.08, "B2GP-PLYP-D3(BJ)": 3.38}, "agreement": "They agree on its sign, and span 0.30 eV (9% of ωB97M-V's).", "of_which_eV": {"zero-point": -0.25, "spin–orbit": 0.05}, "dissociation_energy_of_IrCp(cod)⁻_into_these_in_ωB97M-V_eV": 2.53}, {"ion pair": "e⁻ + IrCp(cod) → Ir(cod)⁺ + Cp⁻ + e⁻", "eV": {"ωB97M-V": 9.12, "PBE0-D3(BJ)": 8.99, "r²SCAN-D4": 8.89, "B2GP-PLYP-D3(BJ)": 9.17}, "agreement": "They agree on its sign, and span 0.28 eV (3% of ωB97M-V's).", "of_which_eV": {"zero-point": -0.18, "spin–orbit": 0.07}}]}, {"parts": [{"species": "IrCp", "name": "(cyclopentadienyl)iridium", "spins": {"IrCp": "triplet", "IrCp⁺": "doublet", "IrCp⁻": "quartet"}, "in_ωB97M-V_eV": {"adiabatic ionisation energy": 6.4, "adiabatic electron affinity": 1.08}}, {"species": "cod", "name": "1,5-cyclooctadiene", "spins": {"cod": "singlet", "cod⁺": "doublet"}, "in_ωB97M-V_eV": {"adiabatic ionisation energy": 8.54}, "notes": ["No form of cod⁻ was found that holds its electron and lies less than 1 eV above cod, in ωB97X-D3(BJ) and without zero-point energy."]}], "thresholds": [{"bond dissociation energy at 0 K": "IrCp(cod) → IrCp + cod", "eV": {"ωB97M-V": 5.14, "PBE0-D3(BJ)": 5.32, "r²SCAN-D4": 5.27, "B2GP-PLYP-D3(BJ)": 5.66}, "agreement": "They agree on its sign, and span 0.52 eV (10% of ωB97M-V's).", "of_which_eV": {"zero-point": -0.14, "spin–orbit": -0.04}}, {"dissociative ionisation": "e⁻ + IrCp(cod) → IrCp⁺ + cod + 2 e⁻", "eV": {"ωB97M-V": 11.54, "PBE0-D3(BJ)": 11.76, "r²SCAN-D4": 11.87, "B2GP-PLYP-D3(BJ)": 12.01}, "agreement": "They agree on its sign, and span 0.47 eV (4% of ωB97M-V's).", "of_which_eV": {"zero-point": -0.13, "spin–orbit": -0.04}, "dissociation_energy_of_IrCp(cod)⁺_into_these_in_ωB97M-V_eV": 4.85}, {"dissociative ionisation": "e⁻ + IrCp(cod) → IrCp + cod⁺ + 2 e⁻", "eV": {"ωB97M-V": 13.68, "PBE0-D3(BJ)": 13.66, "r²SCAN-D4": 13.52, "B2GP-PLYP-D3(BJ)": 14.18}, "agreement": "They agree on its sign, and span 0.66 eV (5% of ωB97M-V's).", "of_which_eV": {"zero-point": -0.21, "spin–orbit": -0.04}, "dissociation_energy_of_IrCp(cod)⁺_into_these_in_ωB97M-V_eV": 6.99}, {"dissociative attachment": "e⁻ + IrCp(cod) → IrCp⁻ + cod", "eV": {"ωB97M-V": 4.06, "PBE0-D3(BJ)": 4.21, "r²SCAN-D4": 4.07, "B2GP-PLYP-D3(BJ)": 4.52}, "agreement": "They agree on its sign, and span 0.46 eV (11% of ωB97M-V's).", "of_which_eV": {"zero-point": -0.16, "spin–orbit": 0.04}, "dissociation_energy_of_IrCp(cod)⁻_into_these_in_ωB97M-V_eV": 3.31}, {"ion pair": "e⁻ + IrCp(cod) → IrCp⁻ + cod⁺ + e⁻", "eV": {"ωB97M-V": 12.6, "PBE0-D3(BJ)": 12.55, "r²SCAN-D4": 12.31, "B2GP-PLYP-D3(BJ)": 13.05}, "agreement": "They agree on its sign, and span 0.74 eV (6% of ωB97M-V's).", "of_which_eV": {"zero-point": -0.22, "spin–orbit": 0.04}}]}], "notes": ["In ωB97M-V the lowest dissociative ionisation here is e⁻ + IrCp(cod) → Ir(cod)⁺ + Cp + 2 e⁻, at 10.90 eV. It's the lowest in the other methods too.", "In ωB97M-V the lowest dissociative attachment here is e⁻ + IrCp(cod) → Ir(cod) + Cp⁻, at 3.28 eV. It's the lowest in the other methods too."]}, "structures": [{"species": "IrCp(cod)", "spin": "singlet", "in_ωB97X-D3(BJ)": {"parts": [{"part": "Ir", "count": 1, "Hirshfeld_charge_e": 0.19}, {"part": "Cp", "count": 1, "distances_Å": {"Ir–C": [2.202, 2.241, 2.246, 2.279, 2.283]}, "Hirshfeld_charge_e": 0.0}, {"part": "cod", "count": 1, "distances_Å": {"Ir–C": [2.089, 2.098, 2.1, 2.104]}, "Hirshfeld_charge_e": -0.19}], "angles_degrees": {"Cp–Ir–cod": [180]}, "zero_point_energy_eV": 7.361, "atoms_Å": "Ir 0.000 0.000 0.000; C 0.528 0.458 -2.087; C -0.015 1.675 -1.546; C -1.358 1.412 -1.173; C -1.664 0.048 -1.507; C -0.512 -0.536 -2.114; H 1.535 0.338 -2.486; H 0.514 2.618 -1.425; H -2.041 2.118 -0.701; H -2.626 -0.440 -1.356; H -0.437 -1.540 -2.527; C 0.125 0.835 2.924; C 1.585 0.486 2.602; C 1.771 0.232 1.104; C 1.701 -1.090 0.533; C 1.397 -2.343 1.337; C 0.125 -2.178 2.180; C -0.829 -1.166 1.543; C -0.833 0.226 1.912; H -0.146 0.536 3.954; H -0.002 1.928 2.876; H 2.246 1.308 2.918; H 1.918 -0.396 3.172; H 2.457 0.930 0.608; H 2.348 -1.274 -0.334; H 2.264 -2.631 1.962; H 1.247 -3.163 0.617; H 0.368 -1.863 3.207; H -0.386 -3.148 2.282; H -1.798 -1.584 1.244; H -1.806 0.731 1.870"}}, {"species": "IrCp(cod)⁺", "spin": "doublet", "⟨S²⟩_in_ωB97M-V": 0.75, "starts_relaxed": {"by the learned potential": 30, "by DFT": 2}, "in_ωB97X-D3(BJ)": {"parts": [{"part": "Ir", "count": 1, "Hirshfeld_charge_e": 0.28, "Hirshfeld_spin": 0.52}, {"part": "Cp", "count": 1, "distances_Å": {"Ir–C": [2.2, 2.201, 2.224, 2.239, 2.241]}, "Hirshfeld_charge_e": 0.34, "Hirshfeld_spin": 0.24}, {"part": "cod", "count": 1, "distances_Å": {"Ir–C": [2.168, 2.183, 2.193, 2.199]}, "Hirshfeld_charge_e": 0.38, "Hirshfeld_spin": 0.24}], "angles_degrees": {"Cp–Ir–cod": [163]}, "zero_point_energy_eV": 7.38, "atoms_Å": "Ir 0.000 0.000 0.000; C 0.527 0.665 -2.031; C 0.197 1.837 -1.265; C -1.157 1.723 -0.845; C -1.679 0.478 -1.340; C -0.650 -0.143 -2.122; H 1.482 0.468 -2.517; H 0.869 2.664 -1.037; H -1.698 2.448 -0.237; H -2.699 0.116 -1.216; H -0.732 -1.097 -2.646; C 0.003 1.123 2.833; C 1.490 0.798 2.618; C 1.809 0.418 1.177; C 1.845 -0.903 0.692; C 1.509 -2.138 1.504; C 0.249 -1.976 2.373; C -0.796 -1.081 1.722; C -0.924 0.298 1.966; H -0.278 0.994 3.893; H -0.177 2.183 2.597; H 2.094 1.676 2.889; H 1.821 -0.011 3.284; H 2.386 1.157 0.610; H 2.472 -1.085 -0.190; H 2.379 -2.415 2.126; H 1.363 -2.970 0.798; H 0.499 -1.585 3.369; H -0.200 -2.965 2.542; H -1.692 -1.588 1.344; H -1.912 0.737 1.797"}}, {"species": "IrCp(cod)⁻", "spin": "doublet", "⟨S²⟩_in_ωB97M-V": 0.76, "starts_relaxed": {"by the learned potential": 26, "by DFT": 2}, "in_ωB97X-D3(BJ)": {"parts": [{"part": "Ir", "count": 1, "Hirshfeld_charge_e": 0.17, "Hirshfeld_spin": 0.58}, {"part": "Cp", "count": 1, "distances_Å": {"Ir–C": [2.143, 2.37, 2.378, 2.867, 2.871]}, "Hirshfeld_charge_e": -0.54, "Hirshfeld_spin": 0.25}, {"part": "cod", "count": 1, "distances_Å": {"Ir–C": [2.095, 2.099, 2.122, 2.131]}, "Hirshfeld_charge_e": -0.64, "Hirshfeld_spin": 0.17}], "angles_degrees": {"Cp–Ir–cod": [176]}, "zero_point_energy_eV": 7.183, "atoms_Å": "Ir 0.000 0.000 0.000; C 0.536 0.579 -1.992; C -0.194 1.755 -1.582; C -1.593 1.519 -1.844; C -1.747 0.200 -2.265; C -0.452 -0.431 -2.294; H 1.606 0.524 -2.211; H 0.252 2.727 -1.361; H -2.402 2.219 -1.619; H -2.698 -0.312 -2.435; H -0.240 -1.419 -2.708; C 0.331 0.857 2.884; C 1.771 0.481 2.471; C 1.887 0.203 0.970; C 1.751 -1.122 0.423; C 1.445 -2.350 1.270; C 0.215 -2.149 2.179; C -0.769 -1.131 1.592; C -0.721 0.272 1.948; H 0.145 0.572 3.942; H 0.227 1.955 2.838; H 2.457 1.300 2.748; H 2.118 -0.397 3.044; H 2.557 0.887 0.431; H 2.343 -1.346 -0.477; H 2.326 -2.667 1.869; H 1.234 -3.178 0.571; H 0.529 -1.832 3.189; H -0.295 -3.118 2.323; H -1.769 -1.542 1.392; H -1.686 0.798 2.002"}}], "run_times": ["ωB97X-D3(BJ) relaxations of a neutral species, with its vibrations, and its single points in four functionals and with spin–orbit coupling, and its ions at that structure, its Hartree–Fock orbitals and its dipole in small fields, in PySCF, 2 runs (21 to 31 atoms): 1,624 to 2,793 s each on 16 vCPUs (AMD EPYC).", "search over the ions' shapes, conformers and spins, with the learned potential OrbMol-v2, 5 runs (10 to 31 atoms): 28 to 430 s each on 4 vCPUs (AMD EPYC, Intel Xeon).", "ωB97X-D3(BJ) relaxations of a cation, with its vibrations, and its single points in four functionals and with spin–orbit coupling, in PySCF, 2 runs (21 to 31 atoms): 530 to 3,664 s each on 16 vCPUs (AMD EPYC).", "ωB97X-D3(BJ) relaxations of an anion, with its vibrations, and its single points in four functionals and with spin–orbit coupling, in PySCF, 2 runs (21 to 31 atoms): 1,648 to 6,403 s each on 16 vCPUs (AMD EPYC).", "ωB97X-D3(BJ) relaxations of a neutral species, with its vibrations, and its single points in four functionals and with spin–orbit coupling, and its ions at that structure, its Hartree–Fock orbitals and its dipole in small fields, in PySCF (10 atoms): 519 s on 4 vCPUs (AMD EPYC).", "ωB97X-D3(BJ) relaxations of a cation, with its vibrations, and its single points in four functionals and with spin–orbit coupling, in PySCF (10 atoms): 537 s on 4 vCPUs (AMD EPYC).", "ωB97X-D3(BJ) relaxations of an anion, with its vibrations, and its single points in four functionals and with spin–orbit coupling, in PySCF (10 atoms): 441 s on 4 vCPUs (AMD EPYC).", "ωB97X-D3(BJ) relaxations of a neutral species, with its vibrations, and its single points in four functionals and with spin–orbit coupling, and its ions at that structure, its Hartree–Fock orbitals and its dipole in small fields, in PySCF, 2 runs (11 to 20 atoms): 596 to 1,460 s each on 8 vCPUs (AMD EPYC, Intel Xeon).", "ωB97X-D3(BJ) relaxations of a cation, with its vibrations, and its single points in four functionals and with spin–orbit coupling, in PySCF, 2 runs (11 to 20 atoms): 1,008 to 1,053 s each on 8 vCPUs (AMD EPYC).", "ωB97X-D3(BJ) relaxations of an anion, with its vibrations, and its single points in four functionals and with spin–orbit coupling, in PySCF (11 atoms): 1,280 s on 8 vCPUs (AMD EPYC).", "ωB97X-D3(BJ) relaxations of an anion, in PySCF (20 atoms): 167 s on 8 vCPUs (AMD EPYC)."]}